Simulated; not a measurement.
{"formula": "Lu(OH)2Cl", "space_group": "P2_1/m", "property": "spin–orbit splittings at the band edges", "method": {"name": "r²SCAN with spin–orbit coupling", "program": "dft", "known_error": "In our tests on 11 semiconductors with no atom heavier than tellurium, r²SCAN's split-off energies were typically 5% under the measured ones (in Carrier and Wei, arXiv:cond-mat/0403409), while its gaps are usually too narrow, and its spin splittings have had only one test against measurement (Sakano et al., arXiv:1205.3005)."}, "notes": ["The bands, and so the gap, were made self-consistent with spin–orbit coupling, with no atom moved.", "The crystal has an inversion, which with time reversal keeps every level twofold, so no band's spins are split.", "r²SCAN puts lutetium's filled 4f level too high, so it may form the valence top here or mix into it, where a real crystal's doesn't.", "The remaining notes are on the crystal's structure and ground state.", "The gap in r²SCAN+rVV10 is typically 20 to 30% too narrow, by our tests."], "structure": {"cell": {"a": 6.13, "b": 3.493, "c": 6.518, "beta": 104.91}, "sites": [["Lu", "2e", 0.2203, 0.25, 0.3927], ["O", "2e", 0.0437, 0.25, 0.6603], ["O", "2e", 0.6053, 0.25, 0.4069], ["H", "2e", 0.133, 0.25, 0.8064], ["H", "2e", 0.6269, 0.25, 0.2648], ["Cl", "2e", 0.7267, 0.25, 0.9238]], "relaxed_in": "r²SCAN+rVV10", "starting_structure": "a measured one from the Crystallography Open Database"}, "values": {"r²SCAN_gap_without_the_coupling_eV": 5.36, "r²SCAN_gap_with_the_coupling_eV": 5.34, "valence_top_at": "Γ", "conduction_bottom_at": "Γ", "valence_spin_splitting_meV": 0, "valence_spin_splitting_coefficient_α_eV_Å": 0, "conduction_spin_splitting_meV": 0, "conduction_spin_splitting_coefficient_α_eV_Å": 0}, "ground_state": {"method": "r²SCAN+rVV10", "program": "dft", "energy_above_hull_meV_per_atom": 0, "magnetic_order": "none"}, "notes_on_the_results": {"notes": ["Without the coupling, neither edge is a threefold level that lies clear of the other bands, so no split-off energy is given."]}, "run_times": {"this_property": ["r²SCAN single point, 2 runs (12 atoms): 6 s (72 k-points) and 14 s (294 k-points) on 4 vCPUs (AMD EPYC).", "r²SCAN single point with band energies (12 atoms, 72 k-points, bands at 137 k-points): 8 s on 16 vCPUs (AMD EPYC).", "r²SCAN single point with band energies (12 atoms, 72 k-points, bands at 5 k-points): 5 s on 4 vCPUs (AMD EPYC).", "r²SCAN+SOC single point with band energies (12 atoms, 72 k-points, with a search for the band edges over many further k-points): 7 s on 16 vCPUs (AMD EPYC).", "Together these used 5.7 vCPU-minutes."]}}